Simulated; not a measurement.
{"formula": "WCo2Ni6", "space_group": "C2/m", "property": "relaxed structure and formation energy", "method": {"name": "r²SCAN", "program": "dft", "known_error": "On magnetic metals in our tests, it missed measured formation enthalpies by 0.08 eV per atom and volumes by 2% on average. Its competing phases and elements may have used any of our builds. Put on one zero, their energies agreed within 0.13 meV per atom in nine of ten, but about one magnetic run in fifty ended in another state."}, "notes": ["A learned potential took the relaxation's first steps, and DFT finished it. No distortion of lower symmetry was looked for, except any that an order of spins or orbitals brings, so the crystal may be unstable against one.", "The values with spin–orbit coupling rest on a further run, with no atom moved and the spins started along c. All the others leave it out.", "The hull is built from a list of measured and predicted phases of these elements, in the same method. Most of those were relaxed by a learned potential and then loosely by DFT, which in a few left the potential's cell as it was.", "In our tests the cohesive energies of 22 transition metals missed by 0.4 eV per atom on average, and a compound carries its elements' errors in proportion.", "The states at the Fermi level are averaged over about 0.1 eV.", "A label such as Ni1 counts that element's sites, in the structure's order.", "The formation energy is relative to bcc W, ferromagnetic fcc Co (lower in r²SCAN than its usual form) and ferromagnetic fcc Ni.", "Our list of phases has no other structure of this formula, so none was compared.", "r²SCAN puts the magnetic metals Cr, Fe and Co too low in energy beside many of their compounds, so one that has been made can seem unstable, most of all where that element is among its competing phases. In our tests, the formation energies of CoSb, Co₂P, Zr₂Co, HfCo₂, FeGe, FeSi and Cr₃Si lay about 0.1 to 0.2 eV per atom above measured ones, but those of Pt's alloys with Cr or Fe (CrPt₃, FePt, FePt₃ and Fe₃Pt) lay about as far below.", "r²SCAN can give a metal moments that are too large, or that the real one lacks, and can choose the wrong order."], "values": {"formation_energy_eV_per_atom": 0.05, "energy_above_hull_meV_per_atom": 95, "cohesive_energy_eV_per_atom": 4.99, "band_gap_eV": 0.0, "states_at_fermi_level_per_eV_per_atom": 0.97, "unenhanced_sommerfeld_coefficient_mJ_per_K2_per_mol_of_atoms": 2.28, "density_g_per_cm3": 10.93, "volume_Å3_per_atom": 11.03, "magnetic_order": "ferromagnetic", "kind_of_order_is_decided_in_this_method": true, "net_moment_μB_per_formula_unit": 4.94, "formation_energy_with_spin_orbit_eV_per_atom": 0.052, "band_gap_with_spin_orbit_eV": 0.0, "states_at_fermi_level_with_spin_orbit_per_eV_per_atom": 0.97, "dimensions_of_bonding": 3, "is_polar": false, "nearest_neighbours_Å": {"Co–Co": 2.43, "Co–Ni": 2.46, "Ni–Ni": 2.46, "W–Ni": 2.51}, "neighbours": {"W": "8 Ni (6 at 2.51 and 2 at 2.53 Å) and 4 Co at 2.52 Å [cuboctahedron]", "Co": "1 Co at 2.43 Å, 9 Ni at 2.46 to 2.54 Å and 2 W at 2.52 Å [cuboctahedron]", "Ni1": "4 Co (2 at 2.46 and 2 at 2.51 Å), 7 Ni at 2.48 to 2.53 Å and 1 W at 2.51 Å [cuboctahedron]", "Ni2": "8 Ni (2 at 2.46, 5 at 2.49 and 1 at 2.52 Å), 3 Co (1 at 2.46 and 2 at 2.52 Å) and 1 W at 2.53 Å [cuboctahedron]", "Ni3": "8 Ni at 2.48 to 2.52 Å, 2 W at 2.51 Å and 2 Co at 2.53 and 2.54 Å [cuboctahedron]"}, "shortest_distances_of_other_pairs_Å": {"W–W": 3.52}, "lowest_mixture_of_other_formulas": [{"formula": "WNi4", "space_group": "I4/m", "share_of_atoms": 0.556, "formation_energy_eV_per_atom": -0.061, "structure_is_from": "the Materials Project"}, {"formula": "CoNi", "space_group": "Pmma", "share_of_atoms": 0.444, "formation_energy_eV_per_atom": -0.024, "structure_is_from": "our own calculations"}], "energy_above_that_mixture_meV_per_atom": 95}, "structure": {"cell": {"a": 10.706, "b": 3.517, "c": 5.568, "beta": 108.66}, "sites": [["W", "2a", 0, 0, 0], ["Co", "4i", 0.444, 0, 0.6588], ["Ni", "4i", 0.1124, 0, 0.6674], ["Ni", "4i", 0.2239, 0, 0.3366], ["Ni", "4i", 0.3325, 0, 0.9965]], "relaxed_in": "r²SCAN", "before_relaxation": {"source": "a calculated one from the Alexandria database", "space_group": "C2/m", "cell": {"a": 10.785, "b": 3.544, "c": 5.632, "beta": 108.56}, "sites": [["W", "2a", 0, 0, 0], ["Co", "4i", 0.4454, 0, 0.6632], ["Ni", "4i", 0.1115, 0, 0.6659], ["Ni", "4i", 0.2237, 0, 0.3372], ["Ni", "4i", 0.3326, 0, 0.9979]]}}, "run_times": {"relaxation_and_ground_state": ["The learned potential PET-OMat, first guess at the structure, which DFT may not use (9 atoms): 9 s on 4 vCPUs (Intel Xeon).", "r²SCAN single point, 2 runs (9 atoms): 10 s (360 k-points, light settings) and 16 s (108 k-points, spin-polarised) on 4 vCPUs.", "r²SCAN single point, 21 runs (spin-polarised): from 8 s (9 atoms, 360 k-points, light settings) to 62 s (36 atoms, 120 k-points, light settings) on 16 vCPUs, summing to 8.5 min.", "r²SCAN relaxation, 2 runs (spin-polarised, 5 steps): 15 s (9 atoms, 432 k-points) and 41 s (18 atoms, 225 k-points) on 16 vCPUs (AMD EPYC).", "r²SCAN single point with band energies, 2 runs (9 atoms, 900 k-points, spin-polarised): 32 s (bands at 287 k-points) and 39 s (bands at 288 k-points) on 16 vCPUs (AMD EPYC).", "r²SCAN single point with density of states (9 atoms, 225 k-points, 1,800-point k-mesh for the density of states, spin-polarised): 21 s on 16 vCPUs (AMD EPYC).", "r²SCAN+SOC single point with density of states (9 atoms, 225 k-points, 1,800-point k-mesh for the density of states): 71 s on 16 vCPUs (AMD EPYC).", "Together these used 3.3 vCPU-hours."]}}